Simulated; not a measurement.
{"formula": "Li2EuSiO4", "space_group": "P3_121", "property": "lattice thermal conductivity", "of": {"temperature_K": 300}, "method": {"name": "the phonons' Boltzmann equation with three-phonon, four-phonon and isotope scattering but none by spins, and wave-like tunnelling between branches, on forces from r²SCAN", "program": "The DFT code, phono3py 4.13 and FourPhonon 1.3, with our own scripts for the force constants", "known_error": "In our test of r²SCAN near 300 K on 44 crystals that are bonded in three dimensions, it lay typically 13% above single crystals' measured values and 50% above polycrystals', and one in ten was off by a factor of 2. None of those was a metal or a magnet, or held hydrogen."}, "notes": ["The crystal is taken as perfectly ordered, and any mixing of its elements on one kind of site, as in a solid solution, would usually lower the conductivity, and greatly if their masses differ widely.", "The conductivity is a mean over directions, for the perfect lattice as it is at 0 K, whether or not that survives to this temperature.", "The force constants were fitted to the forces in 58 randomly displaced supercells, without the long-range forces of Born charges, for which the crystal's gap in r²SCAN is too narrow.", "The forces are those of the ferromagnetic state that was calculated, at 0 K. Heat that the spins carry is left out, and so is their scattering of phonons. That scattering would lower the lattice's part, above all where the spins are disordered. In our test at 300 K, MnF₂, MnO and MnTe, and NiO and Fe₂O₃ with a U, came out at 0.7 to 1.4 times their measured conductivities, but Cr₂O₃ at 3.4 times.", "The strongest bonds set the cubic forces' share, which says little of a loosely held atom.", "The carriers' medians are weighted by the heat that each mode carries, and that of the free path needn't be the product of the other two. These medians follow whichever modes still carry the heat, so more scattering can raise them.", "Branches are counted from the lowest at each wavevector.", "The phonons' mesh has 243 wavevectors, and a listed mode's share of the heat is that of all its equivalent wavevectors together. The modes nearest Γ also stand for the longer waves that the mesh misses, so their shares, and those of the lowest frequencies, depend on the mesh.", "Tunnelling between branches is in the conductivity, and is left out of the shares of the heat and of the medians.", "The heat capacity and the diffusivity too are the vibrations' alone.", "Wavevectors q are in the reciprocal axes of the conventional cell.", "The remaining notes are on the crystal's structure and ground state.", "r²SCAN can make the volume of a compound of divalent Eu 5% too small.", "r²SCAN puts europium's filled 4f states too high, so the real gap may be much wider than r²SCAN's.", "r²SCAN can choose the wrong magnetic order, or give one to a crystal that really has none."], "values": {"conductivity_W_per_m_K": 3.5, "conductivity_by_axis_W_per_m_K": {"a": 3.5, "b": 3.5, "c": 3.3}, "isotopically_pure_conductivity_W_per_m_K": 3.5, "conductivity_in_100_nm_grains_W_per_m_K": 2.5, "conductivity_by_axis_within_one_100_nm_grain_W_per_m_K": {"a": 2.5, "b": 2.5, "c": 2.3}, "frequency_below_which_heat_is_carried_in_100_nm_grains_cm-1": {"50%": 61, "90%": 231}, "percent_of_heat_by_the_lowest_three_branches_in_100_nm_grains": 62, "lattice_thermal_diffusivity_mm2_per_s": 1.3, "isochoric_heat_capacity_MJ_per_m3_K": 2.6, "heat_carriers": {"median_free_path_nm": 41, "median_speed_km_per_s": 3.0, "median_lifetime_ps": 14, "percent_of_heat_capacity_that_carries_half_the_heat": 0.48}, "frequency_below_which_heat_is_carried_cm-1": {"50%": 54, "90%": 197}, "percent_of_heat_by_frequency_cm-1": {"0 to 50": 44, "50 to 100": 41, "100 to 150": 2, "150 to 200": 4, "200 to 250": 5, "250 to 300": 2, "over 300": 3}, "percent_of_heat_by_branch": {"1": 26, "2": 26, "3": 19, "4": 4, "5": 8, "6": 1, "7 to 72": 16}, "modes_that_carry_the_most_heat": [{"branch": 3, "at": "q = (1/9, 0, 0)", "equivalent_wavevectors": 6, "frequency_cm-1": 50, "speed_km_per_s": 5.2, "lifetime_ps": 18, "percent_of_heat": 10.7}, {"branch": 1, "at": "q = (1/9, 0, 0)", "equivalent_wavevectors": 6, "frequency_cm-1": 29, "speed_km_per_s": 3.5, "lifetime_ps": 22, "percent_of_heat": 5.9}, {"branch": 2, "at": "q = (1/9, 0, 0)", "equivalent_wavevectors": 6, "frequency_cm-1": 31, "speed_km_per_s": 3.3, "lifetime_ps": 25, "percent_of_heat": 5.8}, {"branch": 1, "at": "q = (0, 1/9, 1/3)", "equivalent_wavevectors": 6, "frequency_cm-1": 42, "speed_km_per_s": 3.1, "lifetime_ps": 22, "percent_of_heat": 4.2}, {"branch": 2, "at": "q = (1/9, 0, 1/3)", "equivalent_wavevectors": 6, "frequency_cm-1": 42, "speed_km_per_s": 3.2, "lifetime_ps": 18, "percent_of_heat": 3.8}, {"branch": 2, "at": "q = (0, 1/9, 1/3)", "equivalent_wavevectors": 6, "frequency_cm-1": 43, "speed_km_per_s": 3.2, "lifetime_ps": 18, "percent_of_heat": 3.8}, {"branch": 5, "at": "q = (1/9, 0, 1/3)", "equivalent_wavevectors": 6, "frequency_cm-1": 72, "speed_km_per_s": 4.2, "lifetime_ps": 9.9, "percent_of_heat": 3.6}, {"branch": 3, "at": "q = (0, 0, 1/3)", "equivalent_wavevectors": 2, "frequency_cm-1": 54, "speed_km_per_s": 4.3, "lifetime_ps": 21, "percent_of_heat": 3.5}], "heat_capacity_weighted_anharmonic_linewidth_percent_of_frequency": 2.1, "cubic_forces_at_classical_thermal_displacements_percent_of_harmonic": 17, "four_phonon_percent_of_heat_carrying_phonons_scattering": 4, "tunnelling_percent_of_conductivity": 12}, "structure": {"cell": {"a": 5.005, "c": 12.415}, "sites": [["Li", "6c", 0.0721, 0.4071, 0.4208], ["Eu", "3a", 0.4186, 0, "1/3"], ["Si", "3b", 0.2786, 0, "5/6"], ["O", "6c", 0.035, 0.4869, 0.0601], ["O", "6c", 0.0674, 0.7596, 0.4965]], "relaxed_in": "r²SCAN", "starting_structure": "a calculated one from the Materials Project"}, "ground_state": {"method": "r²SCAN", "program": "dft", "energy_above_hull_meV_per_atom": 0, "magnetic_order": "ferromagnetic"}, "notes_on_the_results": {"notes": ["The conductivity would be 4% higher without four-phonon scattering, and unchanged in the relaxation-time approximation.", "Our own correction for the longest sound waves, which phono3py's mesh samples poorly, gives 19% of the conductivity.", "The grains' walls are taken to scatter every phonon. The conductivity in grains includes 0.41 W/(m K) of tunnelling, which was calculated again with the walls' scattering added to the modes' widths. The values by axis within one grain include tunnelling.", "Tunnelling isn't calculated again for the mean values without four-phonon scattering and with one isotope of each element, but is held at 0.41 W/(m K).", "By the fitted force constants, the lowest optical mode at Γ is 77 cm⁻¹, moving the atoms mostly perpendicular to c, with 83% of its kinetic energy on Eu and 10% on O; and the lowest mode of the waves that double the cell, at A, is 42 cm⁻¹, moving the atoms mostly perpendicular to c, with 70% of its kinetic energy on Eu and 18% on O. A mode can be low because its atoms are heavy, so these shares needn't show which atom is held most loosely.", "A separate calculation of its harmonic spectrum, by frozen waves, found no imaginary mode at its own wavevectors."]}, "run_times": {"this_property": ["Drawing of randomly displaced supercells: 2 s on 4 vCPUs (Intel Xeon).", "r²SCAN single point, 62 runs (spin-polarised): from 37 s (72 atoms, 20 k-points) to 4.4 min (120 atoms, 36 k-points) on 16 vCPUs (AMD EPYC), summing to 93 min.", "phono3py and FourPhonon, phonon Boltzmann transport with three-phonon scattering and randomly sampled four-phonon processes, after a fit of force constants to given forces (24 atoms, 243 three-phonon q-points): 3.3 min on 16 vCPUs (Intel Xeon).", "Together these used 26 vCPU-hours."]}}